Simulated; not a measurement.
{"formula": "CsGdS2", "space_group": "P6_3/mmc", "property": "effective masses", "method": {"name": "r²SCAN+rVV10 without spin–orbit coupling or phonons, as the bare bands' conductivity masses, averaged over each edge's carriers at 300 K", "program": "The DFT code and BoltzTraP2 26.3.1", "known_error": "We have no test on magnets, whose masses depend strongly on the functional."}, "notes": ["A carrier's mass is the harmonic mean over directions.", "The distance to the next band is the least at one k-point, among the states within 0.1 eV of the edge.", "The masses are averaged over magnetic domains.", "Spin–orbit coupling on its heavy atoms can change the masses markedly.", "The moments are held in their order, which a real crystal may have lost at 300 K. Another order, even of nearly the same energy, can halve or double a heavy mass.", "The remaining notes are on the crystal's structure and ground state.", "The gap in r²SCAN+rVV10 is typically 20 to 30% too narrow, by our tests.", "r²SCAN+rVV10 can choose the wrong magnetic order, or give one to a crystal that really has none."], "values": {"electron_mass_mₑ": 0.56, "electron_masses_by_direction_mₑ": {"in the ab plane": 0.54, "along c": 0.6}, "electron_density_of_states_mass_mₑ": 1.0, "effective_density_of_conduction_states_at_300_K_per_cm3": 2.5e+19, "distance_to_the_next_conduction_band_of_its_spin_eV": 0.0, "hole_mass_mₑ": 1.5, "hole_masses_by_direction_mₑ": {"in the ab plane": 1.0, "along c": 9.7}, "hole_density_of_states_mass_mₑ": 3.9, "effective_density_of_valence_states_at_300_K_per_cm3": 1.9e+20, "distance_to_the_next_valence_band_of_its_spin_eV": 0.0}, "structure": {"cell": {"a": 4.104, "c": 16.028}, "sites": [["Cs", "2c", "1/3", "2/3", 0.25], ["Gd", "2a", 0, 0, 0], ["S", "4f", "1/3", "2/3", 0.5924]], "relaxed_in": "r²SCAN+rVV10", "starting_structure": "a measured one from the Crystallography Open Database"}, "ground_state": {"method": "r²SCAN+rVV10", "program": "dft", "energy_above_hull_meV_per_atom": 0, "magnetic_order": "antiferromagnetic"}, "notes_on_the_results": {"notes": ["The magnetic cell is twice as large as the crystal's primitive cell. That folds the bands, so the next band can be the same one, brought from another wavevector."]}, "run_times": {"this_property": ["r²SCAN+rVV10 single point with band energies, 6 runs (16 atoms, 150 k-points, spin-polarised): from 26 s (bands at 32 k-points) to 75 s (bands at 320 k-points) on 16 vCPUs (AMD EPYC), summing to 5.5 min.", "BoltzTraP2, band interpolation and Boltzmann transport (16 atoms, 24 bands, 661 irreducible k-points): 17 s on 4 vCPUs (AMD EPYC).", "Together these used 90 vCPU-minutes."]}}